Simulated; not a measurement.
{"title": "Electromigration: the electrons' wind on Cu as it jumps into a vacancy of Cu3Al", "method": "Plane-wave PAW DFT, at 570 eV with a Fermi–Dirac smearing of 0.1 eV and no spin–orbit coupling, in a cell of 128 sites at the cold lattice. r²SCAN relaxed this named jump's ends, from shaken starts, and its path, by a nudged elastic band of five images that also tried three routes to the side, and searched its start and top for lower electronic states. Other routes through the crystal weren't searched here. On a spline through that band, and with no further relaxation, 9 images gave self-consistent Hamiltonians on 4×4×4 k-points, which the program projected on s, p and d orbitals on 2×2×2. The highest energy is that of a parabola through the top three. The wind is from our own script, and not from that program. It sets each Hamiltonian into the infinite crystal, solves for the scattered waves at the Fermi level (broadened by 0.06 eV) to all orders, fills them as a current would with one relaxation time for all, and sums their work on the atom and its yielding neighbours. Between images it interpolates the Hamiltonians by a cubic, and takes more points of that wherever the force peaks. PBEsol, RPBE and LAK take the same path, scaled to each one's own volume of the crystal, and start from the same spin state. This is a jump in the bulk, whereas atoms in a thin line mostly move along its boundaries and faces. LAK's energies aren't given.", "our tests": "From cells of 64 sites to ones of 108 or 125, r²SCAN's K changed by 1 to 11% for the own atoms of Al, Cu and Mo, by 9 µΩ·cm (over half of a value near zero) for Rh's, and by 40% for Ni in NiAl. From about 100 sites to twice as many, it changed by 7% for that jump and by 4% for one of Al in CuAl2. Twice as many images changed it by 2% or less for Mn in Cu and Nb in Al3Nb, by 3 and 12 µΩ·cm (17% and nearly all, of values near zero) for Ir in IrAl and Rh in RhSi, and by 6 to 48% for Co in Cu, Rh, Ir, W and Co2Si, whose electronic state seems to switch on the way. A band of 11 images changed it by at most 5% in five crooked jumps, and twice the broadening raised Mo's by 11%. On unrelaxed jumps in PBEsol, a rough second route through the program's own linear response gave the force at the top within about 15% in Cu and Al and 35% in Mo. The single relaxation time is untested, and matters most where electrons and holes nearly cancel.", "lab check": "This method missed its lab check. Against 14 firmly measured effective charges times resistivities, nearly all in noble or simple metals, the main method had the wrong sign in 1 (sodium, whose cold cell distorted), and erred by a factor of 1.7 on average, with a wrong sign counted as tenfold. Against 14 less certain ones it had the wrong sign in 4, and the factor was 3.3. In transition metals its sign was wrong in 3 of 4. Most measurements include the direct force, and laboratories differ severalfold. We found none for Ru, Mo, Rh, Ir, W or a compound.", "host": {"formula": "Cu3Al", "structure": "space group Pmmn", "space group": "Pmmn (59)", "a, b and c in r²SCAN, Å": [4.187, 5.14, 4.477]}, "jump": {"sites": "from the Cu site 2b to the Cu site 4e", "length, Å": 2.57, "in units of a, b and c": [-0.5, -0.25, 0.17], "its path, in r²SCAN": "With its copies this jump leads only along chains. By itself it then carries matter only that way, so K along the jump needn't be that of the drift."}, "result": {"about": "K is the current's work over the whole jump, divided by the jump's length, the charge e and the current density. It's negative where the atom is pushed along the electrons' flow, towards the anode, and K over the metal's resistivity is the wind's part of this jump's effective charge Z*. The field's direct force isn't in it. An element's measured Z* combines all the jumps that carry it through the crystal, and a solute's also has the flow of vacancies around it.", "the wind's coefficient K, in µΩ·cm, for a current along the jump": {"r²SCAN": -69, "PBEsol": -68, "RPBE": -71, "LAK": -69}, "K with the Fermi level 0.05 eV lower and higher, in r²SCAN": [-68, -70], "direction": "As calculated, with the current along the jump, the wind pushes it along the electrons' flow in each method, and their range is 4% of their mean.", "K for other currents, over the jump's length in their direction, in r²SCAN": {"along a": -92, "along b": -20}, "the size of its mean force at 10 MA/cm², in r²SCAN, eV/µm": 0.069, "the highest energy over the start, with no current, eV": {"r²SCAN": 0.86, "PBEsol": 0.86, "RPBE": 0.7}, "rates": {"about": "The common logarithm of (kT/h) exp(−E/kT), per second, for this jump once the vacancy is there, with the highest energy as E. The prefactor is assumed, so it may be a power of ten or two off. In our tests, larger cells changed such barriers by up to 7%, or by up to about 2.5 powers of ten at 105 °C.", "105 °C": {"r²SCAN": 1.4, "PBEsol": 1.4, "RPBE": 3.6}, "400 °C": {"r²SCAN": 6.7, "PBEsol": 6.7, "RPBE": 7.9}}, "the highest energy over the end, for the jump back, eV": {"r²SCAN": 0.92, "PBEsol": 0.9, "RPBE": 0.74}}, "along the path, in r²SCAN": {"the atom's progress along the jump at each image, Å": [0.0, 0.27, 0.59, 0.94, 1.3, 1.65, 2.0, 2.31, 2.57], "energy at each image, eV": [0.0, 0.12, 0.43, 0.74, 0.86, 0.73, 0.39, 0.07, -0.06], "K in each stretch between images, µΩ·cm": [34, -17, -97, -157, -162, -103, -20, 33], "its nearest atoms in r²SCAN, Å": {"at the start": ["1 Al at 2.54", "1 Cu at 2.54", "1 Al at 2.55", "3 Cu at 2.56", "1 Al at 2.57", "1 Al at 2.58", "2 Cu at 2.58", "1 Cu at 2.59"], "at the top": ["2 Cu at 2.37", "2 Al at 2.38", "1 Al at 2.75", "1 Cu at 2.75", "1 Cu at 2.80", "1 Cu at 2.83"]}, "the whole defect's resistivity, µΩ·cm per at.%": {"by our script, with Ziman's formula, along the jump": {"at the start": 3.17, "at the middle image": 7.42}, "at the start, as a mean over directions": {"by that formula": 3.48, "by the program's own solver, in r²SCAN": 3.33}}}, "series": ["The electrons' wind on the host atoms in conductors for wiring"], "structures, in r²SCAN": {"crystal": {"primitive vectors, Å": [[-4.1871, 0.0, 0.0], [0.0, 0.0, -4.4774], [0.0, -5.1395, 0.0]], "atoms, Å": ["Al 0 0 -1.4999", "Al -2.0935 -2.5698 -2.9775", "Cu 0 -2.5698 -1.4883", "Cu -2.0935 0 -2.9892", "Cu 0 -3.8501 -3.7419", "Cu 0 -1.2894 -3.7419", "Cu -2.0935 -3.8592 -0.7356", "Cu -2.0935 -1.2803 -0.7356"], "supercell, in primitive vectors": [[-2, 2, 0], [-2, -2, 0], [2, 0, 2]]}, "the jump's two sites, Å": [[0.0, -2.5698, -1.4883], [-2.0935, -3.8592, -0.7356]], "the atom and its nearest at the start, from its first site": ["Cu -0.007 0.01 0.013", "Cu -0.006 1.271 2.22", "Al -2.094 -0.034 -1.441", "Al -0.048 -2.538 0.007", "Cu -0.005 -1.276 2.224", "Cu -2.094 1.297 0.747", "Cu 2.076 -1.289 0.755", "Al -0.001 2.575 -0.003", "Cu 2.1 1.292 0.756", "Cu -0.015 -1.277 -2.224", "Al 2.096 -0.004 -1.489", "Cu -0.006 1.28 -2.245", "Al -2.094 -0.015 2.937", "Cu -2.094 2.564 -1.491", "Cu 2.087 2.563 -1.496", "Al 2.099 0 2.993", "Cu 2.088 -2.574 -1.496", "Cu -2.094 -2.59 -1.515", "Cu -4.182 0.01 0.013", "Cu 4.184 0 -0.003"], "the atom and its nearest at the top, from its first site": ["Cu -1.062 -0.621 0.393", "Cu 0.075 -1.363 2.336", "Cu -2.17 1.445 0.751", "Al -2.165 0.081 -1.596", "Al 0.075 -2.678 0.003", "Cu -0.014 1.205 2.157", "Al -2.086 -0.019 2.876", "Cu -2.068 -2.494 -1.423", "Cu -0.023 -1.257 -2.164", "Cu -4.14 0.003 0.012", "Cu 2.062 -1.284 0.762", "Al -0.016 2.503 -0.02", "Cu -2.082 -2.557 2.935", "Cu -2.081 -3.838 0.759", "Cu -0.009 1.289 -2.265", "Al -4.167 -2.548 0.013", "Cu -4.192 -1.28 2.227", "Al 2.074 0.003 -1.461", "Cu 2.098 1.283 0.756", "Cu -2.099 2.602 -1.516", "Cu 0.013 -3.892 2.239"]}, "run_times": ["r²SCAN relaxation of the perfect crystal (8 atoms): 49 s on 8 vCPUs (AMD EPYC).", "r²SCAN relaxations and nudged elastic band in the DFT code (127 atoms): 4,082 s on 16 vCPUs (AMD EPYC).", "r²SCAN single points along a jump, with their models in local orbitals, in the DFT code (127 atoms): 2,551 s on 32 vCPUs (AMD EPYC).", "PBEsol stresses of the perfect crystal, for its volume, in the DFT code (8 atoms): 100 s on 8 vCPUs (AMD EPYC).", "PBEsol single points along a jump, with their models in local orbitals, in the DFT code (127 atoms): 2,711 s on 32 vCPUs (Intel Xeon).", "RPBE stresses of the perfect crystal, for its volume, in the DFT code (8 atoms): 96 s on 8 vCPUs (AMD EPYC).", "RPBE single points along a jump, with their models in local orbitals, in the DFT code (127 atoms): 3,982 s on 32 vCPUs (AMD EPYC 9755).", "LAK stresses of the perfect crystal, for its volume, in the DFT code (8 atoms): 55 s on 8 vCPUs (AMD EPYC).", "LAK single points along a jump, with their models in local orbitals, in the DFT code (127 atoms): 2,649 s on 32 vCPUs (AMD EPYC).", "r²SCAN residual resistivity in the DFT code (127 atoms): 682 s on 16 vCPUs (Intel Xeon 6975P-C)."]}